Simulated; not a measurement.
{"formula": "RuTe2", "space_group": "Pnnm", "property": "point defect", "of": {"defect": "Sb on Te's site"}, "method": {"name": "DD-RSH-CAM supercell at one k-point, with the atoms held where r²SCAN left them after a search in PBEsol, and corrected for its size", "program": "VASP 6.6.1, with our DFT code for the band gap and the permittivities, and pydefect 0.10.1 for the correction", "known_error": "Four deep acceptors' levels were 0.4 to 1.2 eV deeper than measured."}, "notes": ["Charges from +1 to −1 were calculated, in a supercell of 48 atoms whose images lie 10.7 Å apart. There, at one mean-value k-point, away from Γ, VASP relaxed nine defect structures with PBEsol, and then, with r²SCAN, the best at each charge that the defect held. A relaxation stops, often at its first step in the second functional, once it is predicted to gain under 4 meV more in the first or 8 meV in the second, and that gain is counted. One that runs out of steps may have up to 50 meV left. The size correction (after Kumagai and Oba) uses a static permittivity of 19 to 28 by axis.", "This method can miss carriers that trap themselves on low-spin Co in its oxides, so it may miss one on Ru here, and a shallow level may in truth be deep.", "Only the nearest neighbours are listed, so longer bonds may be left out.", "A shallow level's depth isn't the hybrid's own, since the model takes its mass and permittivity from the study in r²SCAN."], "caution": "Some of these results are doubtful; see the notes after them.", "values": {"host_band_gap_eV": 0.95, "stable_charges": [0, -1], "further_charges_may_be_stable": true, "transition_levels": [{"charges": "0/-1", "above_valence_band_eV": 0.01, "below_conduction_band_eV": 0.94, "kind": "shallow acceptor"}]}, "structure": {"cell": {"a": 5.334, "b": 6.441, "c": 4.039}, "sites": [["Ru", "2a", 0, 0, 0], ["Te", "4g", 0.2196, 0.3671, 0]], "relaxed_in": "r²SCAN", "starting_structure": "a measured one from the Crystallography Open Database"}, "ground_state": {"method": "r²SCAN", "program": "our DFT code", "energy_above_hull_meV_per_atom": 0, "magnetic_order": "none"}, "notes_on_the_results": {"notes": ["VASP then ran DD-RSH-CAM on three of the defect's structures and on the perfect cell, with the atoms held. Those are the states that were stable in r²SCAN or might become so, and the hybrid hasn't tested any other charge. The valence-band top is the perfect cell's highest level, moved by r²SCAN's step from its k-point to the true top, and the gap of 1.0 eV is DD-RSH-CAM's by our DFT code. These values leave out spin–orbit coupling, which narrows the ground state's gap by 0.06 eV. DD-RSH-CAM's share of exact exchange falls from 100% at short range to 6% at long range, which is the inverse of the crystal's electronic permittivity, and is half way between at 0.4 Å. Where a band edge is made of d levels whose shell isn't full, DD-RSH-CAM's gap can be far too wide: by 1 to 3 eV in the monoxides from MnO to NiO (Liu et al., 2020, J. Phys.: Condens. Matter 32, 015502). In our tests it is 0.7 eV too wide in TiO₂, whose shell is empty, and in LiCoO₂, whose cobalt has no moment, it is 6.5 eV where HSE06 gives 4.2.", "The study in r²SCAN has these doubts. At a charge of +1, but for the move of the valence-band top to HSE06's, holes are bound hardly more deeply than in the perfect crystal, if at all, and may lie on the host. So that charge isn't counted. Whether a charge more positive than −1 is stable isn't known, since that turns on an energy that this method can't give. The hybrid ran only on its structures, so a level beside a charge of +1 isn't settled here either.", "As the Fermi level rises through the gap, the defect's charge goes from 0 to −1. (0/−1) is shallow: no deeper state of its hole was found, and a hydrogen-like model with a calculated band mass of 0.42 free-electron masses binds it by roughly 0.01 eV. No positive state was found to be stable in the gap (though the crossing (+1/−1) lies only 0.16 eV inside the valence band).", "Counting from the valence-band top, the study from r²SCAN's energies, in HSE06's gap of 1.1 eV, has (+1/−1) at 0.07 eV. That puts (+1/−1) 1.01 eV below HSE06's conduction-band bottom. Not all of that study's levels are settled.", "At a charge of −1, it has 3 Ru at 2.66 Å and 1 Te at 2.88 Å, where Te had 3 Ru at 2.65 Å and 1 Te at 2.90 Å.", "The remaining notes are on the crystal's structure and ground state.", "Without spin–orbit coupling, a narrow gap in r²SCAN of a compound of Sb, Te, Hg or Tl can be too wide as well as too narrow."]}, "run_times": {"this_property": ["Our DFT code, r²SCAN DFPT permittivity and Born charges with their ground state (6 atoms, 160 k-points, further k-points of its own for the field's response): 44 s on 4 vCPUs (AMD EPYC 9R45).", "Our DFT code, RPA@r²SCAN dielectric matrix at one q-point with its ground state (6 atoms, 4 k-points, 1,246 empty bands, 150 eV screening cutoff): 36 s on 16 vCPUs (Intel Xeon).", "Our DFT code, DD-RSH-CAM single point, 2 runs (6 atoms, 128 k-points): 60 to 74 s each on 16 vCPUs (Intel Xeon).", "Our DFT code, DD-RSH-CAM's screened stand-in single point with band energies (6 atoms, 128 k-points, bands at 5 k-points): 2.0 min on 16 vCPUs (Intel Xeon).", "Our DFT code, r²SCAN single point (6 atoms, 72 k-points): 5 s on 4 vCPUs (Intel Xeon 6975P-C).", "Our DFT code, HSE06 single point with band energies (6 atoms, 128 k-points, bands at 5 k-points): 91 s on 16 vCPUs (AMD EPYC).", "Our DFT code, r²SCAN single point with band energies (6 atoms, 180 k-points, bands at 4 k-points): 10 s on 4 vCPUs (Intel Xeon Platinum 8488C).", "Our DFT code, r²SCAN DFPT Γ-point phonons, permittivity and Born charges with their ground state (6 atoms, 160 k-points, further k-points of its own for the field's response): 82 s on 4 vCPUs (AMD EPYC 9R45).", "pydefect, finite-size charge corrections, 10 runs: 2 to 4 s each on 4 vCPUs, summing to 24 s.", "Its runs, timed or not, include those on the perfect crystal, and the semilocal search for the defect's structures."]}}